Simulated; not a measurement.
{"formula": "AlWO4", "space_group": "C2/m", "property": "point defect", "of": {"defect": "C on O's site", "site": ["O", "4i", 0.3851, 0, 0.2226]}, "method": {"name": "r²SCAN supercell at one k-point, searched from several starting structures in PBEsol, corrected for its size, and set against HSE06's band edges", "program": "VASP 6.6.1, with our DFT code for the band edges and the permittivity, and pydefect 0.10.1 for the correction", "known_error": "Twenty-four acceptors' levels were 0.26 eV from measured ones on average, and mostly too deep; formation energies were 0.5 eV off for Schottky and Frenkel pairs, nearly all in halides, and a like calculation of neutral oxygen vacancies was 0.8 eV off."}, "notes": ["O₂ is taken as no richer than at 1000 K and 1 bar, and all else is at 0 K.", "Only the nearest neighbours are listed, so longer bonds may be left out.", "The remaining notes are on the crystal's structure and ground state.", "The gap in r²SCAN is typically 20 to 30% too narrow, by our tests."], "caution": "Some of these results are doubtful; see the notes after them.", "values": {"host_band_gap_eV": 2.34, "stable_charges": [0], "further_charges_may_be_stable": true, "transition_levels": [], "formation_energy_with_fermi_level_at_valence_band_top_eV": {"0": 3.15}, "formation_energy_with_fermi_level_in_mid_gap_eV": 3.15, "growth_for_these_energies": {"favours_the_defect": "most", "chemical_potentials_from_elements_at_0_K_eV": {"C": 0.0, "O": -3.04}, "in_equilibrium_with": ["elemental C", "solid Al₂O₃ from the Materials Project", "solid WC from the Materials Project"]}}, "structure": {"cell": {"a": 9.112, "b": 5.72, "c": 4.56, "beta": 92.32}, "sites": [["Al", "4i", 0.2395, 0, 0.511], ["W", "4g", 0, 0.2721, 0], ["O", "4i", 0.0978, 0, 0.8001], ["O", "4i", 0.3851, 0, 0.2226], ["O", "8j", 0.1503, 0.2539, 0.3021]], "relaxed_in": "r²SCAN", "starting_structure": "a measured one from the Crystallography Open Database"}, "ground_state": {"method": "r²SCAN", "program": "our DFT code", "energy_above_hull_meV_per_atom": 0, "magnetic_order": "none"}, "notes_on_the_results": {"notes": ["Charges from +2 to −2 were calculated, in a supercell of 96 atoms whose images lie 10.8 Å apart. There, at one mean-value k-point, away from Γ, VASP relaxed 14 defect structures with PBEsol, and then, with r²SCAN, the best at each charge that the defect held. A relaxation stops, often at its first step in the second functional, once it is predicted to gain under 4 meV more in the first or 8 meV in the second, and that gain is counted. One that runs out of steps may have up to 50 meV left. The size correction (after Kumagai and Oba) uses a static permittivity of 9 to 31 by axis. Of three sites it is on the one that is lowest at a charge of −2, by 0.46 and 2.01 eV in PBEsol. Its other charges were started only there, and on another site its levels may differ.", "Aligned by the mean electrostatic potential, HSE06's valence-band top lies 0.64 eV below r²SCAN's, and its conduction-band bottom 0.28 eV above r²SCAN's, whose gap is 1.41 eV with the supercell's settings. These values leave out spin–orbit coupling, which narrows the ground state's gap by 0.02 eV. Unless it is said below, a deep level stays put while those edges move, so its depth changes by that edge's shift.", "At a charge of 0, it has 2 W at 1.86 Å and 1 Al at 2.18 Å, where O had 1 Al at 1.91 Å and 2 W at 1.98 Å. At a charge of +2, it has 2 W at 1.87 Å and 1 Al at 2.18 Å, where O had 1 Al at 1.91 Å and 2 W at 1.98 Å.", "The following capture's numbers are only for information, and aren't settled, since the energy of one of its two charges isn't. At a charge of +2 the defect can capture an electron from the conduction-band bottom, which frees 1.26 eV. The atoms then move, by 5.0 amu^½ Å in mass-weighted distance, and give 0.93 eV to phonons, so the emission peaks at 0.33 eV. Of that relaxation, 0.13 eV is the correction for the cell's size, mostly for the ions' polarisation beyond it. The motion and its forces are only those within the cell. By the forces that set off that motion, the phonons' mean energy is 35 meV, and so the Huang–Rhys factor is 27. That makes the band 0.43 eV wide at half its height in the cold, and 0.55 eV at 300 K. The two states' parabolas cross 0.03 eV up, which is the classical barrier to capture without light. Any error in HSE06's gap passes into these energies. This capture is at the level (+2/+1), 1.08 eV above the valence-band top and 1.26 eV below the conduction-band bottom. That isn't among the levels above, since the state at a charge of +1 misses being stable by 0.05 eV where it comes nearest. In that state, with one unpaired electron and 79% of the atoms' spin on two W, it has 2 W at 1.86 Å and 1 Al at 2.18 Å, where O had 1 Al at 1.91 Å and 2 W at 1.98 Å.", "At a charge of +2, but for the move of the valence-band top to HSE06's, holes are bound hardly more deeply than in the perfect crystal, if at all, and may lie on the host. So that charge isn't counted. Whether a charge more positive than 0 is stable isn't known, since that turns on an energy that this method can't give.", "These numbers aren't settled, and are only for information. With the Fermi level at the valence-band top, the formation energy came out at 1.09 eV at a charge of +2 and 2.17 eV at +1. Counted from the valence-band top, the runs put the level (+2/0) at 1.03 eV."]}, "run_times": {"this_property": ["Our DFT code, r²SCAN single point (12 atoms, 80 k-points): 4 s on 4 vCPUs (AMD EPYC).", "Our DFT code, HSE06 single point with band energies (12 atoms, 126 k-points, bands at 4 k-points): 43 s on 16 vCPUs (AMD EPYC).", "Our DFT code, r²SCAN single point with band energies (12 atoms, 189 k-points, bands at 4 k-points): 7 s on 4 vCPUs (AMD EPYC).", "Our DFT code, r²SCAN DFPT Γ-point phonons, permittivity and Born charges with their ground state (12 atoms, 192 k-points, 256-point k-mesh for the field's response in a reduced basis): 5.9 min on 16 vCPUs (AMD EPYC).", "pydefect, finite-size charge corrections, 15 runs: 2 to 3 s each on 4 vCPUs (AMD EPYC), summing to 34 s.", "Its runs, timed or not, include those on the perfect crystal, and any on an element, but not those behind its hull of competing phases."]}}